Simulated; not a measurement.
{"formula": "ZrS2", "space_group": "P-3m1", "property": "an insulator's optical gap, which is its quasiparticle gap less the exciton's binding", "method": {"name": "G₀W₀ with the Bethe–Salpeter equation, starting from the crystal as relaxed in r²SCAN+rVV10", "program": "dft", "as_run": ["Optical gap by G₀W₀ and the Bethe–Salpeter equation, in the DFT code, from r²SCAN's states on its structure from r²SCAN+rVV10. Spin–orbit coupling, phonons and the ions' screening are left out."], "by_quantity": ["optical gap: G₀W₀ and the Bethe–Salpeter equation, for the lowest exciton, which may be dark or indirect; estimated for the indirect exciton, with the direct one at 2.44 eV"], "in_general": "The lowest singlet exciton's binding energy is taken off G₀W₀'s gap from r²SCAN, which copper can make 1 eV too low. Spin–orbit coupling, phonons and the ions' screening are left out. The result missed 45 measured optical gaps above 3 eV by 0.4 eV on average, against HSE06's 0.8. It was 0.3 eV too high in d⁰ and f⁰ oxides under 5 eV, probably partly because our basis is incomplete, and averaged 0.3 too low above 5 eV. The DFT code calculates the quasiparticle levels and solves the equation. Our own scripts extrapolate both in k-points and basis, subtract the binding from the gap, and use the Wannier–Mott formula for an exciton that is too wide.", "caveats": ["No parameter was fitted to measurement, but r²SCAN is G₀W₀'s usual start here because it came nearest to measured gaps in tests, which may have included this crystal."]}, "notes": ["Optical gap by G₀W₀ and the Bethe–Salpeter equation, in the DFT code, from r²SCAN's states on its structure from r²SCAN+rVV10. Spin–orbit coupling, phonons and the ions' screening are left out."], "values": {"optical_gap_by_G₀W₀_and_the_Bethe–Salpeter_equation_in_eV": "1.77 (estimated for the indirect exciton, with the direct one at 2.44 eV)", "energy_of_the_lowest_direct_exciton_by_G₀W₀_and_the_Bethe–Salpeter_equation_in_eV": 2.44, "excess_of_the_least_direct_gap_over_the_band_gap_by_G₀W₀_before_the_exciton_in_eV": 0.67, "binding_energy_of_the_exciton_that_the_optical_gap_counts_in_eV": 0.17, "band_gap_by_G₀W₀_before_the_exciton_in_eV": 1.94, "is_found_to_have_a_dark_or_weak_lowest_exciton_with_no_bright_line_within_0.4_eV_(counted_as_no_if_its_brightness_isn't_calculated)": false}, "structure": {"cell": {"a": 3.674, "c": 5.86}, "sites": [["Zr", "1a", 0, 0, 0], ["S", "2d", "1/3", "2/3", 0.2462]], "relaxed_in": "r²SCAN+rVV10", "starting_structure": "a calculated one from the Materials Project"}, "notes_on_the_results": {"notes": ["Band gap by G₀W₀: 1.94 eV, indirect, from Γ to L. The least direct gap is 2.61 eV, at Γ.", "On r²SCAN's bands, all moved by one shift, the equation binds the lowest singlet exciton by 0.16 eV below the least direct gap, with an electronic permittivity of 7.50 in the random-phase approximation, after numerical corrections to the 0.18 and 0.16 eV that meshes of 700 and 1521 k-points give. On G₀W₀'s own levels, by a run on a coarse mesh, that becomes 0.17 eV.", "The lowest singlet (2 states alike) is bright.", "Optical gap: 1.77 eV, with a numerical error of about 0.07 eV. That is an estimate of the indirect exciton's energy. Only the direct exciton is calculated, which lies at 2.44 eV, and the indirect one is taken to be bound as strongly. Light makes an indirect exciton only with a phonon, so absorption begins weakly."], "on_the_method": {"caveats": ["Optical gap: 1.77 eV, with a numerical error of about 0.07 eV. That is an estimate of the indirect exciton's energy."], "uncertainty_of_the_calculation": {"optical gap": "0.07 eV"}}}, "run_times": {"this_calculation": ["G₀W₀@r²SCAN quasiparticle energies with their ground state, 6 runs (3 atoms): from 5 s (9 k-points, 168 bands, 100 eV screening cutoff) to 4.9 min (240 k-points, 168 bands, 100 eV screening cutoff) on 4 vCPUs (Intel Xeon), summing to 11 min.", "r²SCAN+rVV10 single point with band energies (3 atoms, 144 k-points, bands at 48 k-points): 3 s on 4 vCPUs (AMD EPYC).", "r²SCAN single point, 2 runs (3 atoms): 1 s (144 k-points) and 2 s (700 k-points) on 4 vCPUs (AMD EPYC).", "r²SCAN single point with band energies, 4 runs (3 atoms): from 2 s (144 k-points, bands at 127 k-points) to 4 s (700 k-points, bands at 53 k-points) on 4 vCPUs, summing to 10 s.", "r²SCAN DFPT permittivity and Born charges with their ground state (3 atoms, 450 k-points, 2,112-point k-mesh for the field's response in a reduced basis): 3.8 min on 4 vCPUs (Intel Xeon).", "BSE@r²SCAN singlet and triplet excitons with their ground state and RPA screening, 5 runs (3 atoms): from 4 s (100 k-points, 3 valence and 3 conduction bands, 55 empty bands in the screening, 50 eV screening cutoff) to 5.5 min (1,521 k-points, 3 valence and 3 conduction bands, 55 empty bands in the screening, 50 eV screening cutoff) on 16 vCPUs (Intel Xeon), summing to 6.9 min.", "BSE@G₀W₀@r²SCAN singlet exciton with its quasiparticle energies and ground state (3 atoms, 100 k-points, 3 valence and 3 conduction bands, 156 empty bands in the screening, 100 eV screening cutoff): 65 s on 16 vCPUs (Intel Xeon).", "Together these used 3.1 vCPU-hours."]}}